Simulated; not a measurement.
{"formula": "Mg4HgS5", "space_group": "R3m", "property": "point defect", "of": {"defect": "Hg on Mg's site", "site": ["Mg", "3a", 0, 0, 0.3988]}, "method": {"name": "r²SCAN supercell at one k-point, searched from several starting structures in PBEsol, corrected for its size, and set against HSE06's band edges", "program": "VASP 6.6.1, with our DFT code for the band edges and the permittivity, and pydefect 0.10.1 for the correction"}, "notes": ["An electron that might trap itself beside it wasn't sought. Only the nearest neighbours are listed, so longer bonds may be left out.", "The remaining notes are on the crystal's structure and ground state.", "The gap in r²SCAN is typically 20 to 30% too narrow, by our tests."], "caution": "Some of these results are doubtful; see the notes after them.", "structure": {"cell": {"a": 4.044, "c": 49.432}, "sites": [["Mg", "3a", 0, 0, 0], ["Mg", "3a", 0, 0, 0.1969], ["Mg", "3a", 0, 0, 0.3988], ["Mg", "3a", 0, 0, 0.7978], ["Hg", "3a", 0, 0, 0.597], ["S", "3a", 0, 0, 0.1472], ["S", "3a", 0, 0, 0.3492], ["S", "3a", 0, 0, 0.5454], ["S", "3a", 0, 0, 0.7482], ["S", "3a", 0, 0, 0.9505]], "relaxed_in": "r²SCAN", "starting_structure": "a calculated one from the Alexandria database"}, "values": {"host_band_gap_eV": 2.28, "stable_charges": [0], "transition_levels": [], "formation_energy_with_fermi_level_at_valence_band_top_eV": {"0": 0.03}, "formation_energy_with_fermi_level_in_mid_gap_eV": 0.03, "growth_for_these_energies": {"favours_the_defect": "most", "chemical_potentials_from_elements_at_0_K_eV": {"Hg": -0.48, "Mg": -3.35}, "in_equilibrium_with": ["the phases into which the crystal would decompose, in its place", "solid HgS from the Materials Project", "solid MgS from the Materials Project"]}}, "ground_state": {"method": "r²SCAN", "program": "our DFT code", "energy_above_hull_meV_per_atom": 38, "magnetic_order": "none"}, "notes_on_the_results": {"notes": ["Charges from +2 to −2 were calculated, in a supercell of 70 atoms whose images lie 10.7 Å apart. There, at one mean-value k-point, away from Γ, VASP relaxed 19 defect structures with PBEsol, and then, with r²SCAN, the best at each charge that the defect held. A relaxation stops, often at its first step in the second functional, once it is predicted to gain under 4 meV more in the first or 8 meV in the second, and that gain is counted. One that runs out of steps may have up to 50 meV left. The size correction (after Kumagai and Oba) uses a static permittivity of 7.3 to 8.7 by axis. Of three sites it is on the one that is lowest at a charge of 0, by 0.00 and 0.00 eV in PBEsol. Its other charges were started only there, and on another site its levels may differ. Of the four sites that Mg has, only three were calculated.", "Aligned by the mean electrostatic potential, HSE06's valence-band top lies 0.40 eV below r²SCAN's, and its conduction-band bottom 0.17 eV above r²SCAN's, whose gap is 1.72 eV with the supercell's settings. These values leave out spin–orbit coupling, which narrows the ground state's gap by 0.03 eV. Unless it is said below, a deep level stays put while those edges move, so its depth changes by that edge's shift.", "The defect is neutral at every Fermi level, with no level in the gap.", "At a charge of 0, it has 4 S at 2.59 Å, where Mg had 4 S at 2.46 Å.", "These energies put the crystal 38 meV per atom above its competing phases of other formulas, so it is taken as level with them, which narrows the chemical potentials' range or fixes them.", "With the Fermi level at the valence-band top, the formation energy is 1.53 eV at a charge of +2. By these runs that charge is never stable, and in a larger cell the defect may not keep it."], "on_the_method": {"known_error": "This sort of defect wasn't checked systematically, but donors' levels deeper than 0.1 eV were 0.4 eV from measured ones on average, and anion vacancies' 0.6 eV; formation energies were 0.5 eV off for Schottky and Frenkel pairs, nearly all in halides, and a like calculation of neutral oxygen vacancies was 0.8 eV off."}}, "run_times": {"this_property": ["Our DFT code, r²SCAN single point (10 atoms, 49 k-points): 8 s on 4 vCPUs (AMD EPYC).", "Our DFT code, HSE06 single point (10 atoms, 49 k-points): 19 s on 16 vCPUs (Intel Xeon).", "Our DFT code, r²SCAN single point with band energies (10 atoms, 100 k-points, bands at 4 k-points): 6 s on 4 vCPUs (AMD EPYC).", "Our DFT code, r²SCAN DFPT Γ-point phonons, permittivity and Born charges with their ground state (10 atoms, 100 k-points, further k-points of its own for the field's response): 55 s on 16 vCPUs (AMD EPYC).", "pydefect, finite-size charge corrections, 14 runs: 2 to 4 s each on 4 vCPUs (AMD EPYC), summing to 36 s.", "Its runs, timed or not, include those on the perfect crystal, and any on an element, but not those behind its hull of competing phases."]}}